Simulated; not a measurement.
{"material": "amorphous B₂O₃ on SiGe", "family": "amorphous insulators on silicon, germanium and other cubic channels", "design": {"channel": "SiGe", "host": "B", "guest": null, "share": 0.3, "nitrogen": 0}, "what": "one periodic stack of amorphous B₂O₃ and SiGe(001), with two interfaces", "formula": "B60Ge44O106Si44", "method": "A stack is periodic, with two abrupt interfaces on SiGe(001), and has no native oxide, interlayer, hydrogen or fixed charge. The insulator has just enough extra anions to take the electrons of the faces' cut bonds. The channel is an unstrained, ordered cell of eight atoms, and not a random alloy. The insulator was melted and quenched between the faces by the learned potential PET-MAD, with every mass set to 25 u, under restraints that keep the channel whole, its back bonds free of anions, the anions apart and the film unpolarised. Then r²SCAN relaxed it for up to about eight steps at one k-point, with the channel's inner planes held, and lined up the two sides by the potentials at their atoms. The insulator's edges are medians over 6 cells of the glass alone, which PET-MAD quenched and r²SCAN relaxed. They are from PBE0 with 1/ε∞ of exact exchange, in one snapshot of PET-MAD's zero-point and 300 K vibrations. The channel's edges are HSE06's at r²SCAN's lattice, with the valence edge raised as spin–orbit coupling raises r²SCAN's. The code is our DFT code, but for the channel's lattice and spin–orbit shift and the glass's ε∞, which are VASP's.", "check_against_measurements": {"summary": "This method failed its check, against internal photoemission from one group on 12 channels and photoemission from seven groups on silicon. Between channels, a change in the insulator's conduction edge over the channel's valence edge was 0.68 eV off (root mean square), where 0.5 was allowed and predicting no change gives 0.70. A change of insulator was 0.69 eV off for electrons, against 0.64, and 0.87 for holes, against 0.92. Without silica, both were about twice as far off as predicting no change. Against internal photoemission, the conduction edges of insulators other than silica lay 0.5 eV too low on silicon, on average, and 0.5 eV too high on germanium. Barriers for holes were 0.7 eV too high on average, and Al₂O₃'s and HfO₂'s on silicon 0.9 to 2.3 eV too high. Nine of the alloy channels weren't compared, SiGe among them. The channel's gap, which the barrier for electrons subtracts, is unchecked, as are the density, the permittivity and the bonds.", "properties": {}}, "caveats": ["The potential feels no long-range field, and it sets where the ions near the interface end up, and so the interface's dipole. Melting eight pairs again in r²SCAN moved their mean barriers by up to 0.7 eV, and the standard errors leave that out.", "A stack has a gap if r²SCAN gives it over 0.3 eV at its one k-point. The others are averaged in, and the mean is unsound if they are the majority.", "By our own rule, a cell is partly crystallised if its cations' strongest Bragg peak is over half a perfect crystal's. Glassy ones have 0.15 to 0.4 of it, and some lie between.", "The hybrid's gaps of these glasses can miss those of real films by about 2 eV either way. Silica's is 9.9 eV against a measured 8.9 (Afanas'ev and Stesmans, 2000)."], "this_stack": {"electron_barrier_ev": 4.298, "hole_barrier_ev": 5.205, "r2scan_gap_at_one_k_point_ev": 1.224}, "mean_of_all_stacks": {"electron_barrier_ev": 4.162, "hole_barrier_ev": 5.341, "percent_with_a_gap": 90.0}, "partly_crystallised": false, "strongest_bragg_peak_of_the_cations": 0.124, "mean_atom_of_the_channel_faces": {"bonds_to_insulator_anions": 2.0, "bonds_to_insulator_cations": 0.0, "bonds_along_the_face": 0.125, "share_with_under_four_bonds": 0.0}, "largest_force_left_ev_angstrom": 0.087, "quench_ps": 14.4, "structure_from_learned_potential": {"lattice_angstrom": [[11.106, 0.0, 0.0], [0.0, 11.106, 0.0], [0.0, 0.0, 35.436]], "sites_fractional": [["Si", 0.027, 0.0329, 0.3921], ["Ge", 0.2404, 0.2321, 0.3894], ["Si", 0.9469, 0.4541, 0.388], ["Ge", 0.2771, 0.7923, 0.3893], ["Si", 0.4918, 0.99, 0.3925], ["Ge", 0.7883, 0.2863, 0.3825], ["Si", 0.5708, 0.5061, 0.4087], ["Ge", 0.7463, 0.7331, 0.3877], ["Si", 0.1155, 0.3734, 0.3547], ["Ge", 0.3862, 0.1233, 0.3518], ["Si", 0.1193, 0.885, 0.3538], ["Ge", 0.3756, 0.6371, 0.352], ["Si", 0.6218, 0.3879, 0.3534], ["Ge", 0.8892, 0.1279, 0.3495], ["Si", 0.6246, 0.8775, 0.354], ["Ge", 0.8808, 0.6163, 0.3496], ["Si", 0.0087, 0.2531, 0.3114], ["Ge", 0.249, 0.0032, 0.3135], ["Si", 0.0064, 0.7502, 0.3144], ["Ge", 0.2444, 0.4983, 0.3158], ["Si", 0.5056, 0.2549, 0.3146], ["Ge", 0.7493, 0.0017, 0.3144], ["Si", 0.5116, 0.752, 0.3134], ["Ge", 0.7444, 0.5022, 0.3115], ["Si", 0.1223, 0.125, 0.2742], ["Ge", 0.3778, 0.375, 0.2742], ["Si", 0.1223, 0.625, 0.2742], ["Ge", 0.3778, 0.875, 0.2742], ["Si", 0.6223, 0.125, 0.2742], ["Ge", 0.8778, 0.375, 0.2742], ["Si", 0.6223, 0.625, 0.2742], ["Ge", 0.8778, 0.875, 0.2742], ["Si", 0.0027, 0.0, 0.2351], ["Ge", 0.2472, 0.25, 0.2351], ["Si", 0.0027, 0.5, 0.2351], ["Ge", 0.2472, 0.75, 0.2351], ["Si", 0.5027, 0.0, 0.2351], ["Ge", 0.7472, 0.25, 0.2351], ["Si", 0.5027, 0.5, 0.2351], ["Ge", 0.7472, 0.75, 0.2351], ["Si", 0.1223, 0.375, 0.1959], ["Ge", 0.3778, 0.125, 0.1959], ["Si", 0.1223, 0.875, 0.1959], ["Ge", 0.3778, 0.625, 0.1959], ["Si", 0.6223, 0.375, 0.1959], ["Ge", 0.8778, 0.125, 0.1959], ["Si", 0.6223, 0.875, 0.1959], ["Ge", 0.8778, 0.625, 0.1959], ["Si", 0.0027, 0.25, 0.1567], ["Ge", 0.2472, 0.0, 0.1567], ["Si", 0.0027, 0.75, 0.1567], ["Ge", 0.2472, 0.5, 0.1567], ["Si", 0.5027, 0.25, 0.1567], ["Ge", 0.7472, 0.0, 0.1567], ["Si", 0.5027, 0.75, 0.1567], ["Ge", 0.7472, 0.5, 0.1567], ["Si", 0.1223, 0.125, 0.1175], ["Ge", 0.3778, 0.375, 0.1175], ["Si", 0.1223, 0.625, 0.1175], ["Ge", 0.3778, 0.875, 0.1175], ["Si", 0.6223, 0.125, 0.1175], ["Ge", 0.8778, 0.375, 0.1175], ["Si", 0.6223, 0.625, 0.1175], ["Ge", 0.8778, 0.875, 0.1175], ["Si", 0.0063, 0.9981, 0.0789], ["Ge", 0.2469, 0.2527, 0.077], ["Si", 0.003, 0.5035, 0.0783], ["Ge", 0.2456, 0.7518, 0.0789], ["Si", 0.5005, 0.0025, 0.0792], ["Ge", 0.7477, 0.2473, 0.0787], ["Si", 0.4992, 0.5043, 0.0764], ["Ge", 0.7438, 0.7517, 0.0765], ["Si", 0.1235, 0.3841, 0.0383], ["Ge", 0.3753, 0.1217, 0.0394], ["Si", 0.0997, 0.853, 0.0413], ["Ge", 0.3844, 0.6436, 0.0368], ["Si", 0.6088, 0.3612, 0.0398], ["Ge", 0.8881, 0.1287, 0.0403], ["Si", 0.6152, 0.8804, 0.0384], ["Ge", 0.8837, 0.6323, 0.0379], ["Si", 0.9846, 0.2754, 0.0008], ["Ge", 0.24, 0.9758, 0.0087], ["Si", 0.987, 0.6905, 0.9807], ["Ge", 0.2326, 0.5362, 0.0011], ["Si", 0.5231, 0.2127, 0.999], ["Ge", 0.7416, 0.0162, 0.0036], ["Si", 0.4691, 0.8018, 0.9952], ["Ge", 0.7678, 0.4644, 0.0094], ["O", 0.4134, 0.8283, 0.5948], ["O", 0.1154, 0.0616, 0.691], ["O", 0.2725, 0.698, 0.4303], ["O", 0.7444, 0.6804, 0.6113], ["O", 0.3849, 0.4394, 0.902], ["B", 0.2793, 0.3319, 0.8289], ["O", 0.3872, 0.1413, 0.9083], ["O", 0.8621, 0.1577, 0.8958], ["O", 0.6495, 0.2782, 0.4884], ["O", 0.0468, 0.2238, 0.9624], ["B", 0.6848, 0.2361, 0.723], ["O", 0.1733, 0.8922, 0.7548], ["O", 0.1663, 0.4431, 0.4405], ["B", 0.8472, 0.9226, 0.4232], ["B", 0.4964, 0.6003, 0.6699], ["O", 0.3886, 0.0777, 0.8459], ["O", 0.98, 0.459, 0.6129], ["O", 0.2995, 0.2811, 0.4337], ["O", 0.1221, 0.1001, 0.7574], ["B", 0.1771, 0.0019, 0.7724], ["O", 0.4646, 0.716, 0.8308], ["B", 0.1577, 0.9847, 0.6648], ["O", 0.3374, 0.8176, 0.7217], ["O", 0.6329, 0.1244, 0.9874], ["B", 0.2743, 0.8219, 0.7544], ["B", 0.6157, 0.1967, 0.8356], ["O", 0.2978, 0.4861, 0.9586], ["O", 0.5752, 0.4261, 0.4463], ["O", 0.7553, 0.3299, 0.7117], ["B", 0.0812, 0.3449, 0.5062], ["B", 0.8404, 0.5244, 0.9359], ["B", 0.3703, 0.059, 0.6423], ["O", 0.9792, 0.6116, 0.5654], ["B", 0.6188, 0.5485, 0.9413], ["B", 0.4896, 0.6093, 0.503], ["O", 0.6769, 0.7129, 0.843], ["B", 0.3694, 0.2082, 0.9393], ["O", 0.264, 0.9995, 0.6463], ["O", 0.4148, 0.614, 0.472], ["O", 0.7552, 0.9928, 0.4115], ["O", 0.1564, 0.5624, 0.6013], ["B", 0.1008, 0.1353, 0.7211], ["O", 0.161, 0.0456, 0.9703], ["B", 0.2232, 0.3435, 0.4563], ["B", 0.389, 0.9506, 0.5873], ["B", 0.4481, 0.4172, 0.8697], ["B", 0.0547, 0.4728, 0.455], ["O", 0.9252, 0.9947, 0.6289], ["B", 0.5154, 0.199, 0.6733], ["O", 0.0607, 0.2493, 0.7143], ["O", 0.8003, 0.9614, 0.9603], ["O", 0.3019, 0.9375, 0.5588], ["B", 0.9062, 0.5197, 0.7258], ["O", 0.4302, 0.5714, 0.4055], ["B", 0.1071, 0.4362, 0.7998], ["O", 0.916, 0.6067, 0.949], ["O", 0.6817, 0.4357, 0.6571], ["O", 0.8263, 0.4611, 0.5664], ["O", 0.5303, 0.7789, 0.9546], ["O", 0.4417, 0.6494, 0.7002], ["O", 0.7196, 0.5069, 0.8236], ["O", 0.8021, 0.636, 0.5282], ["O", 0.8882, 0.5869, 0.7575], ["B", 0.4472, 0.1333, 0.8747], ["O", 0.7277, 0.5011, 0.9561], ["O", 0.7237, 0.2121, 0.4208], ["O", 0.5124, 0.5069, 0.9536], ["B", 0.9586, 0.2138, 0.8773], ["O", 0.5777, 0.5838, 0.585], ["B", 0.4623, 0.5747, 0.5726], ["B", 0.9655, 0.4314, 0.8875], ["B", 0.75, 0.626, 0.8285], ["O", 0.3647, 0.5744, 0.5957], ["O", 0.5504, 0.8101, 0.7293], ["B", 0.6278, 0.6445, 0.6151], ["B", 0.2909, 0.1046, 0.8244], ["O", 0.5601, 0.0657, 0.4238], ["O", 0.8572, 0.4559, 0.9048], ["O", 0.8405, 0.3003, 0.6105], ["O", 0.978, 0.329, 0.8669], ["B", 0.6572, 0.091, 0.774], ["O", 0.2043, 0.4275, 0.8236], ["B", 0.8815, 0.4071, 0.5967], ["B", 0.7531, 0.4287, 0.6884], ["O", 0.5306, 0.2842, 0.6462], ["O", 0.3872, 0.8967, 0.4069], ["O", 0.962, 0.9708, 0.4281], ["B", 0.3709, 0.6303, 0.4376], ["B", 0.8056, 0.9982, 0.6185], ["B", 0.7417, 0.1955, 0.484], ["O", 0.7174, 0.0823, 0.4718], ["B", 0.0376, 0.5489, 0.5935], ["O", 0.4239, 0.1171, 0.6713], ["O", 0.5643, 0.4545, 0.8661], ["O", 0.0909, 0.8867, 0.6533], ["O", 0.8469, 0.1773, 0.5552], ["B", 0.6893, 0.0882, 0.4323], ["O", 0.4391, 0.5609, 0.5344], ["B", 0.9086, 0.2325, 0.5269], ["B", 0.1564, 0.1632, 0.9605], ["O", 0.7551, 0.1053, 0.6098], ["B", 0.4219, 0.7853, 0.8022], ["O", 0.3565, 0.8887, 0.9864], ["O", 0.0631, 0.5031, 0.8922], ["B", 0.905, 0.9148, 0.9468], ["B", 0.9308, 0.5879, 0.7936], ["B", 0.9784, 0.8874, 0.639], ["B", 0.4459, 0.7591, 0.7169], ["B", 0.6499, 0.3929, 0.4763], ["B", 0.5669, 0.7444, 0.9195], ["B", 0.5623, 0.7413, 0.8527], ["O", 0.1896, 0.3059, 0.4916], ["O", 0.4252, 0.0469, 0.6075], ["O", 0.6616, 0.6184, 0.4113], ["O", 0.4616, 0.259, 0.96], ["O", 0.6359, 0.9877, 0.7541], ["O", 0.5827, 0.1955, 0.7056], ["B", 0.3127, 0.8181, 0.5709], ["B", 0.5585, 0.8939, 0.7581], ["B", 0.3992, 0.4797, 0.938], ["O", 0.1225, 0.6397, 0.9822], ["B", 0.8689, 0.5705, 0.5533], ["O", 0.3948, 0.3538, 0.8414], ["B", 0.9481, 0.0642, 0.8967], ["O", 0.6238, 0.102, 0.8112], ["B", 0.5636, 0.3993, 0.655], ["O", 0.8653, 0.6555, 0.8191], ["O", 0.8601, 0.2318, 0.4918], ["O", 0.3144, 0.7597, 0.7857], ["B", 0.816, 0.1966, 0.592], ["O", 0.8202, 0.5261, 0.698], ["O", 0.2438, 0.0108, 0.8046], ["O", 0.9695, 0.5118, 0.4303], ["O", 0.0927, 0.3511, 0.7726], ["O", 0.8368, 0.7997, 0.4233], ["O", 0.0404, 0.1183, 0.8756], ["O", 0.476, 0.4801, 0.6632], ["O", 0.7408, 0.8929, 0.6169], ["O", 0.0319, 0.5316, 0.8063], ["O", 0.4922, 0.8809, 0.7902], ["O", 0.2412, 0.7224, 0.5654], ["O", 0.6628, 0.3068, 0.8264], ["B", 0.253, 0.6191, 0.587], ["O", 0.0034, 0.4489, 0.7197], ["O", 0.7223, 0.4756, 0.4934], ["O", 0.917, 0.7812, 0.6334], ["B", 0.1421, 0.5896, 0.8911], ["O", 0.5684, 0.6696, 0.6477], ["O", 0.5404, 0.7996, 0.8869], ["B", 0.647, 0.4217, 0.8389], ["O", 0.2444, 0.2182, 0.8206], ["O", 0.0223, 0.2798, 0.5328], ["B", 0.7092, 0.5884, 0.5081], ["O", 0.7164, 0.183, 0.7563], ["O", 0.5591, 0.1812, 0.87], ["O", 0.027, 0.4469, 0.4914], ["O", 0.2543, 0.2304, 0.9514], ["O", 0.878, 0.3669, 0.9878], ["B", 0.0511, 0.3492, 0.7363], ["O", 0.1317, 0.123, 0.4063], ["O", 0.953, 0.9571, 0.9138], ["O", 0.967, 0.8237, 0.9643], ["O", 0.6045, 0.6519, 0.5014], ["O", 0.6378, 0.6413, 0.9177], ["B", 0.7996, 0.7849, 0.6214], ["O", 0.2156, 0.6709, 0.8916]]}, "structure_after_r2scan": {"lattice_angstrom": [[11.106, 0.0, 0.0], [0.0, 11.106, 0.0], [0.0, 0.0, 35.436]], "sites_fractional": [["Si", 0.0169, 0.0281, 0.3914], ["Ge", 0.2309, 0.2288, 0.3913], ["Si", 0.9365, 0.449, 0.3889], ["Ge", 0.2756, 0.7957, 0.3884], ["Si", 0.4867, 0.9936, 0.3919], ["Ge", 0.7808, 0.2831, 0.385], ["Si", 0.5597, 0.5023, 0.4051], ["Ge", 0.7381, 0.7304, 0.3883], ["Si", 0.1096, 0.3718, 0.3563], ["Ge", 0.3786, 0.1257, 0.3524], ["Si", 0.115, 0.8842, 0.3534], ["Ge", 0.3661, 0.6432, 0.3488], ["Si", 0.6193, 0.3822, 0.3526], ["Ge", 0.8802, 0.1274, 0.35], ["Si", 0.6209, 0.8778, 0.3548], ["Ge", 0.8772, 0.6161, 0.351], ["Si", 0.005, 0.2498, 0.3119], ["Ge", 0.2463, 0.0019, 0.3133], ["Si", 0.0038, 0.7477, 0.3143], ["Ge", 0.2402, 0.4943, 0.3156], ["Si", 0.5013, 0.2526, 0.314], ["Ge", 0.7468, 0.9986, 0.3139], ["Si", 0.5119, 0.7527, 0.3129], ["Ge", 0.7434, 0.4999, 0.3115], ["Si", 0.1223, 0.125, 0.2742], ["Ge", 0.3778, 0.375, 0.2742], ["Si", 0.1223, 0.625, 0.2742], ["Ge", 0.3778, 0.875, 0.2742], ["Si", 0.6223, 0.125, 0.2742], ["Ge", 0.8778, 0.375, 0.2742], ["Si", 0.6223, 0.625, 0.2742], ["Ge", 0.8778, 0.875, 0.2742], ["Si", 0.0027, 0.0, 0.2351], ["Ge", 0.2472, 0.25, 0.2351], ["Si", 0.0027, 0.5, 0.2351], ["Ge", 0.2472, 0.75, 0.2351], ["Si", 0.5027, 0.0, 0.2351], ["Ge", 0.7472, 0.25, 0.2351], ["Si", 0.5027, 0.5, 0.2351], ["Ge", 0.7472, 0.75, 0.2351], ["Si", 0.1223, 0.375, 0.1959], ["Ge", 0.3778, 0.125, 0.1959], ["Si", 0.1223, 0.875, 0.1959], ["Ge", 0.3778, 0.625, 0.1959], ["Si", 0.6223, 0.375, 0.1959], ["Ge", 0.8778, 0.125, 0.1959], ["Si", 0.6223, 0.875, 0.1959], ["Ge", 0.8778, 0.625, 0.1959], ["Si", 0.0027, 0.25, 0.1567], ["Ge", 0.2472, 0.0, 0.1567], ["Si", 0.0027, 0.75, 0.1567], ["Ge", 0.2472, 0.5, 0.1567], ["Si", 0.5027, 0.25, 0.1567], ["Ge", 0.7472, 0.0, 0.1567], ["Si", 0.5027, 0.75, 0.1567], ["Ge", 0.7472, 0.5, 0.1567], ["Si", 0.1223, 0.125, 0.1175], ["Ge", 0.3778, 0.375, 0.1175], ["Si", 0.1223, 0.625, 0.1175], ["Ge", 0.3778, 0.875, 0.1175], ["Si", 0.6223, 0.125, 0.1175], ["Ge", 0.8778, 0.375, 0.1175], ["Si", 0.6223, 0.625, 0.1175], ["Ge", 0.8778, 0.875, 0.1175], ["Si", 0.0089, 0.995, 0.0795], ["Ge", 0.2492, 0.2501, 0.0775], ["Si", 0.0029, 0.5026, 0.0787], ["Ge", 0.247, 0.7501, 0.0793], ["Si", 0.5007, 0.0016, 0.0794], ["Ge", 0.7483, 0.2457, 0.0789], ["Si", 0.4997, 0.5013, 0.0766], ["Ge", 0.7456, 0.7498, 0.0771], ["Si", 0.1229, 0.3797, 0.0395], ["Ge", 0.3731, 0.1165, 0.0386], ["Si", 0.0972, 0.8459, 0.0415], ["Ge", 0.3821, 0.6367, 0.0368], ["Si", 0.6054, 0.3554, 0.0394], ["Ge", 0.8879, 0.123, 0.0412], ["Si", 0.6149, 0.8754, 0.0393], ["Ge", 0.8825, 0.6291, 0.038], ["Si", 0.9835, 0.271, 0.003], ["Ge", 0.2404, 0.965, 0.0097], ["Si", 0.9836, 0.6792, 0.9812], ["Ge", 0.2291, 0.5285, 0.0017], ["Si", 0.5238, 0.2051, 0.9991], ["Ge", 0.7421, 0.0096, 0.0052], ["Si", 0.4695, 0.7936, 0.9971], ["Ge", 0.7663, 0.458, 0.0111], ["O", 0.3787, 0.8914, 0.5754], ["O", 0.1301, 0.0689, 0.6981], ["O", 0.2661, 0.6964, 0.4285], ["O", 0.716, 0.7278, 0.6125], ["O", 0.3804, 0.4265, 0.9026], ["B", 0.2463, 0.3594, 0.8251], ["O", 0.3629, 0.1532, 0.9061], ["O", 0.8829, 0.1625, 0.8979], ["O", 0.6027, 0.2703, 0.488], ["O", 0.0477, 0.2182, 0.965], ["B", 0.6448, 0.2701, 0.7238], ["O", 0.1201, 0.8993, 0.7655], ["O", 0.1404, 0.4187, 0.4471], ["B", 0.8366, 0.9192, 0.4247], ["B", 0.442, 0.6577, 0.6628], ["O", 0.3587, 0.1114, 0.842], ["O", 0.9636, 0.4848, 0.6119], ["O", 0.2793, 0.2625, 0.4385], ["O", 0.0632, 0.1068, 0.7607], ["B", 0.1241, 0.0155, 0.7782], ["O", 0.4472, 0.742, 0.8317], ["B", 0.1542, 0.9844, 0.6719], ["O", 0.2831, 0.8575, 0.7272], ["O", 0.6351, 0.118, 0.9883], ["B", 0.2308, 0.8451, 0.7615], ["B", 0.5928, 0.2138, 0.834], ["O", 0.2928, 0.4746, 0.959], ["O", 0.5582, 0.4149, 0.4411], ["O", 0.716, 0.3611, 0.711], ["B", 0.0423, 0.3035, 0.5084], ["B", 0.8347, 0.5127, 0.9367], ["B", 0.3464, 0.0733, 0.6456], ["O", 0.9564, 0.6187, 0.5593], ["B", 0.6133, 0.537, 0.9412], ["B", 0.4634, 0.6259, 0.5], ["O", 0.6595, 0.7223, 0.841], ["B", 0.3644, 0.2042, 0.9407], ["O", 0.2595, 0.9876, 0.6518], ["O", 0.4027, 0.5933, 0.4679], ["O", 0.7421, 0.9898, 0.4161], ["O", 0.1345, 0.5951, 0.5966], ["B", 0.0723, 0.1391, 0.7235], ["O", 0.155, 0.0351, 0.9722], ["B", 0.1944, 0.3144, 0.4608], ["B", 0.3366, 0.0072, 0.5843], ["B", 0.4251, 0.4291, 0.867], ["B", 0.0246, 0.4427, 0.4585], ["O", 0.906, 0.0169, 0.6522], ["B", 0.4634, 0.2359, 0.6786], ["O", 0.0297, 0.2481, 0.7117], ["O", 0.8028, 0.956, 0.9617], ["O", 0.2209, 0.0019, 0.5687], ["B", 0.8805, 0.5295, 0.7139], ["O", 0.419, 0.5665, 0.4014], ["B", 0.0814, 0.4599, 0.7905], ["O", 0.9105, 0.5932, 0.9505], ["O", 0.6146, 0.4671, 0.6604], ["O", 0.7957, 0.4804, 0.5703], ["O", 0.5357, 0.7646, 0.9573], ["O", 0.3726, 0.7172, 0.6884], ["O", 0.7102, 0.5181, 0.8231], ["O", 0.7802, 0.6291, 0.5221], ["O", 0.8679, 0.6031, 0.7446], ["B", 0.4202, 0.1546, 0.8722], ["O", 0.7218, 0.4903, 0.956], ["O", 0.7346, 0.2107, 0.4265], ["O", 0.507, 0.496, 0.9538], ["B", 0.9888, 0.2192, 0.886], ["O", 0.5465, 0.6527, 0.5805], ["B", 0.429, 0.6472, 0.5695], ["B", 0.9662, 0.4409, 0.888], ["B", 0.7308, 0.6403, 0.8233], ["O", 0.3354, 0.6542, 0.5941], ["O", 0.4974, 0.852, 0.7236], ["B", 0.5963, 0.6991, 0.6128], ["B", 0.2528, 0.1329, 0.8243], ["O", 0.5535, 0.0809, 0.4208], ["O", 0.8559, 0.445, 0.9055], ["O", 0.8085, 0.343, 0.6216], ["O", 0.0157, 0.3346, 0.8772], ["B", 0.6276, 0.1146, 0.7719], ["O", 0.1746, 0.455, 0.8159], ["B", 0.8556, 0.4368, 0.6013], ["B", 0.7074, 0.4523, 0.6848], ["O", 0.4472, 0.3302, 0.6549], ["O", 0.3846, 0.8984, 0.4076], ["O", 0.9522, 0.9666, 0.4275], ["B", 0.3595, 0.6211, 0.4338], ["B", 0.789, 0.0317, 0.6403], ["B", 0.6943, 0.1868, 0.4931], ["O", 0.6889, 0.0794, 0.4753], ["B", 0.017, 0.5699, 0.5893], ["O", 0.3973, 0.1333, 0.6747], ["O", 0.537, 0.4753, 0.8597], ["O", 0.0756, 0.8933, 0.6623], ["O", 0.8364, 0.1792, 0.5787], ["B", 0.6796, 0.0906, 0.4349], ["O", 0.3983, 0.6258, 0.5324], ["B", 0.8707, 0.216, 0.5433], ["B", 0.1553, 0.1538, 0.9641], ["O", 0.7457, 0.1463, 0.6373], ["B", 0.4003, 0.8084, 0.8033], ["O", 0.3568, 0.8784, 0.9864], ["O", 0.0274, 0.546, 0.882], ["B", 0.9052, 0.9074, 0.9477], ["B", 0.9012, 0.606, 0.7816], ["B", 0.9591, 0.9048, 0.6518], ["B", 0.3877, 0.8089, 0.7128], ["B", 0.6154, 0.383, 0.4744], ["B", 0.5633, 0.7339, 0.9211], ["B", 0.5477, 0.7515, 0.8535], ["O", 0.1509, 0.2653, 0.4937], ["O", 0.3845, 0.0871, 0.609], ["O", 0.6494, 0.6149, 0.4106], ["O", 0.4671, 0.2444, 0.9583], ["O", 0.5996, 0.0164, 0.7503], ["O", 0.5342, 0.2409, 0.7101], ["B", 0.2541, 0.8808, 0.5677], ["B", 0.5206, 0.9235, 0.7547], ["B", 0.394, 0.469, 0.9385], ["O", 0.1203, 0.6303, 0.9812], ["B", 0.8437, 0.5761, 0.5502], ["O", 0.3601, 0.3808, 0.8382], ["B", 0.9651, 0.0659, 0.9015], ["O", 0.6001, 0.1187, 0.8096], ["B", 0.4944, 0.4437, 0.6581], ["O", 0.8321, 0.677, 0.8052], ["O", 0.7917, 0.2165, 0.5149], ["O", 0.2872, 0.7844, 0.7903], ["B", 0.7975, 0.2249, 0.6121], ["O", 0.7931, 0.5395, 0.6865], ["O", 0.1988, 0.0358, 0.8081], ["O", 0.9491, 0.4951, 0.433], ["O", 0.0788, 0.3767, 0.7624], ["O", 0.8256, 0.7959, 0.4248], ["O", 0.0692, 0.1225, 0.8868], ["O", 0.4168, 0.5374, 0.6587], ["O", 0.7209, 0.9326, 0.6315], ["O", 0.9984, 0.5484, 0.7967], ["O", 0.4695, 0.9005, 0.7887], ["O", 0.1838, 0.7824, 0.5677], ["O", 0.6442, 0.3218, 0.8253], ["B", 0.2169, 0.6764, 0.5853], ["O", 0.9693, 0.448, 0.7087], ["O", 0.6832, 0.465, 0.4937], ["O", 0.894, 0.8066, 0.6396], ["B", 0.1378, 0.5879, 0.8803], ["O", 0.5319, 0.7177, 0.645], ["O", 0.5325, 0.7958, 0.8899], ["B", 0.6277, 0.4381, 0.8365], ["O", 0.2049, 0.2455, 0.8196], ["O", 0.99, 0.2461, 0.5379], ["B", 0.6812, 0.5823, 0.5046], ["O", 0.6848, 0.2093, 0.7548], ["O", 0.5335, 0.2004, 0.8679], ["O", 0.9836, 0.4011, 0.4924], ["O", 0.2582, 0.2184, 0.9593], ["O", 0.8764, 0.361, 0.9894], ["B", 0.0238, 0.3582, 0.7284], ["O", 0.1202, 0.1191, 0.4056], ["O", 0.9576, 0.9552, 0.9156], ["O", 0.9623, 0.8098, 0.9627], ["O", 0.5824, 0.6535, 0.4988], ["O", 0.6292, 0.6287, 0.9168], ["B", 0.7759, 0.8214, 0.6286], ["O", 0.2371, 0.6334, 0.8817]]}, "definitions": "The barrier for holes is the channel's valence edge less the insulator's, and that for electrons is the insulator's conduction edge less the channel's. By our own rule, the glass's valence edge passes over one filled level for every 20 anions, which in oxides usually puts it 0.2 to 0.7 eV under the highest, and with nitrogen can put it further. Its conduction edge passes over up to as many empty levels that are spread over fewer than ten atoms.", "run_times": ["r²SCAN and HSE06 on the channel's crystal in our DFT code (8 atoms): 40 s on 16 vCPUs (AMD EPYC).", "melt, quench and vibrations of the glass with PET-MAD, 6 runs (130 atoms): 1,594 to 1,760 s each on 4 vCPUs (Intel Xeon).", "r²SCAN relaxation of the glass in our DFT code, 6 runs (130 atoms): 505 to 1,236 s each on 16 vCPUs (AMD EPYC, Intel Xeon).", "levels of the glass in our DFT code, once with HSE06 and twice with dielectric-dependent PBE0, 6 runs (130 atoms): 222 to 370 s each on 16 vCPUs (AMD EPYC, Intel Xeon).", "melt and quench of the insulator on the channel with PET-MAD, 10 runs (254 atoms): 621 to 2,424 s each on 16 vCPUs (AMD EPYC, Intel Xeon).", "r²SCAN relaxation of the stack in our DFT code, 10 runs (254 atoms): 143 to 361 s each on 16 vCPUs (AMD EPYC, Intel Xeon)."]}